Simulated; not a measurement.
{"formula": "MgZnGe", "space_group": "Pnma", "property": "relaxed structure and formation energy", "method": {"name": "r²SCAN", "program": "dft", "known_error": "On alloys and other crystals with few anions or none in our tests, it missed measured formation enthalpies by 0.05 eV per atom and volumes by 1.5% on average. Its competing phases and elements may have used any of our builds. Put on one zero, their energies agreed within 0.13 meV per atom in nine of ten, but about one magnetic run in fifty ended in another state."}, "notes": ["A learned potential took the relaxation's first steps, and DFT finished it. No distortion of lower symmetry was looked for, except any that an order of spins or orbitals brings, so the crystal may be unstable against one.", "The hull is built from a list of measured and predicted phases of these elements, in the same method. Most of those were relaxed by a learned potential and then loosely by DFT, which in a few left the potential's cell as it was.", "The states at the Fermi level are averaged over about 0.1 eV.", "The formation energy is relative to hcp Mg, hcp Zn and diamond Ge."], "values": {"formation_energy_eV_per_atom": -0.142, "energy_above_hull_meV_per_atom": 35, "cohesive_energy_eV_per_atom": 2.5, "band_gap_eV": 0.0, "states_at_fermi_level_per_eV_per_atom": 0.19, "unenhanced_sommerfeld_coefficient_mJ_per_K2_per_mol_of_atoms": 0.45, "density_g_per_cm3": 5.1, "volume_Å3_per_atom": 17.62, "magnetic_order": "none", "dimensions_of_bonding": 3, "is_polar": false, "nearest_neighbours_Å": {"Zn–Ge": 2.53, "Mg–Ge": 2.72}, "neighbours": {"Mg": "5 Ge (1 at 2.72, 2 at 2.86 and 2 at 2.92 Å), 6 Zn at 2.97 to 3.27 Å and 2 Mg at 3.32 Å", "Zn": "4 Ge (1 at 2.53, 2 at 2.58 and 1 at 2.66 Å), 2 Zn at 2.84 Å and 6 Mg at 2.97 to 3.27 Å", "Ge": "4 Zn (1 at 2.53, 2 at 2.58 and 1 at 2.66 Å) and 5 Mg (1 at 2.72, 2 at 2.86 and 2 at 2.92 Å)"}, "shortest_distances_of_other_pairs_Å": {"Ge–Ge": 3.91}, "lowest_mixture_of_other_formulas": [{"formula": "Mg2Ge", "space_group": "Fm-3m", "share_of_atoms": 0.409, "formation_energy_eV_per_atom": -0.351, "structure_is_from": "the Materials Project"}, {"formula": "Mg2Zn11", "space_group": "Pm-3", "share_of_atoms": 0.394, "formation_energy_eV_per_atom": -0.084, "structure_is_from": "the Materials Project"}, {"formula": "Ge", "share_of_atoms": 0.197}], "energy_above_that_mixture_meV_per_atom": 35}, "structure": {"cell": {"a": 6.913, "b": 4.058, "c": 7.538}, "sites": [["Mg", "4c", 0.0351, 0.25, 0.1711], ["Zn", "4c", 0.1307, 0.25, 0.5548], ["Ge", "4c", 0.2536, 0.25, 0.8716]], "relaxed_in": "r²SCAN", "before_relaxation": {"source": "a calculated one from the Alexandria database", "space_group": "Pnma", "cell": {"a": 6.958, "b": 4.035, "c": 7.795}, "sites": [["Mg", "4c", 0.0391, 0.25, 0.1697], ["Zn", "4c", 0.1297, 0.25, 0.5594], ["Ge", "4c", 0.2529, 0.25, 0.8708]]}}, "notes_on_the_results": {"notes": ["Learned potentials relaxed some other structures of this formula and put them higher, and DFT didn't calculate them. The nearest are in space groups P6_3/mmc and P-6m2, and are estimated to lie about 75 and 115 meV per atom higher.", "The relaxed crystal is itself among the listed phases, one from Alexandria.", "No lower state came from starting with parallel spins.", "Its electrons could fill whole bands, but these overlap the next by at least 1.01 eV."]}, "run_times": {"relaxation_and_ground_state": ["The learned potential PET-MAD, first guess at the structure, which DFT may not use (12 atoms): 14 s on 4 vCPUs (AMD EPYC).", "r²SCAN single point, 5 runs (12 atoms): from 8 s (54 k-points, spin-polarised) to 30 s (450 k-points) on 4 vCPUs, summing to 95 s.", "r²SCAN relaxation (12 atoms, 200 k-points, 5 steps): 37 s on 4 vCPUs (Intel Xeon Platinum 8488C).", "r²SCAN single point with band energies (12 atoms, 224 k-points, bands at 210 k-points): 34 s on 4 vCPUs (Intel Xeon 6975P-C).", "Together these used 12 vCPU-minutes."]}}